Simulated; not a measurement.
{"formula": "BaSrCu2S2F2", "space_group": "P4mm", "property": "band gap", "method": {"name": "HSE06, without phonons or spin–orbit coupling, but for the values that name the coupling", "program": "dft", "known_error": "In our tests on 80 compounds of Cu or Ag, HSE06 missed the measured gap by 0.35 eV on average, and was usually too narrow."}, "structure": {"cell": {"a": 4.012, "c": 8.879}, "sites": [["Ba", "1a", 0, 0, 0], ["Sr", "1b", 0.5, 0.5, 0.3485], ["Cu", "2c", 0.5, 0, 0.6664], ["S", "1a", 0, 0, 0.5169], ["S", "1b", 0.5, 0.5, 0.8195], ["F", "2c", 0.5, 0, 0.1887]], "relaxed_in": "r²SCAN", "starting_structure": "a calculated one from the Open Quantum Materials Database"}, "values": {"band_gap_eV": 2.9, "gap_type": "direct", "valence_top_at": "Γ", "conduction_bottom_at": "Γ", "least_direct_gap_eV": 2.9, "band_gap_with_spin_orbit_eV": 2.89}, "ground_state": {"method": "r²SCAN", "program": "dft", "energy_above_hull_meV_per_atom": 8, "band_gap_eV": 2.02, "magnetic_order": "none"}, "notes_on_the_results": {"notes": ["The gap with spin–orbit coupling is HSE06's, less the 0.01 eV that the coupling takes from the gap in r²SCAN on this structure."]}, "run_times": {"this_property": ["HSE06 single point (8 atoms, 64 k-points): 14 s on 16 vCPUs (AMD EPYC).", "r²SCAN+SOC single point with band energies (8 atoms, 64 k-points, with a search for the band edges over many further k-points): 18 s on 16 vCPUs (AMD EPYC).", "Together these used 8.5 vCPU-minutes.", "Of these, the runs added for a study of the band edges with spin–orbit coupling (methods run: r²SCAN+SOC) used 4.8 vCPU-minutes.", "A calculation may also rest on runs that weren't added for it."]}}